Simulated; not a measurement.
{"formula": "HfNb2Mo2", "space_group": "Cmcm", "property": "plasma frequency and Fermi velocity", "method": {"name": "r²SCAN", "program": "The DFT code and BoltzTraP2 26.3.1", "known_error": "In our tests on 28 metals, its plasma frequencies missed the measured ones by 13% in the median and were mostly too high, most of all in the magnets Fe and FeSn, at 1.7 and 2.6 times the measured."}, "notes": ["BoltzTraP2 interpolated the bands from 4169 irreducible k-points. The sums over the Fermi surface are at 300 K, without spin–orbit coupling. The plasma frequency is Drude's, unscreened. All electrons are taken to have one mean free path λ, which isn't calculated. Correlations that make electrons heavier are left out."], "values": {"plasma_frequency_eV": 5.92, "rms_fermi_velocity_1e5_m_per_s": 4.69, "resistivity_times_mean_free_path_1e-16_ohm_m2": 7.28, "lowest_plasma_frequency_eV": 4.83, "highest_plasma_frequency_eV": 6.79, "resistivity_times_mean_free_path_along_best_axis_1e-16_ohm_m2": 5.54, "resistivity_times_mean_free_path_along_worst_axis_1e-16_ohm_m2": 11.0}, "structure": {"cell": {"a": 3.278, "b": 22.863, "c": 4.697}, "sites": [["Hf", "4c", 0, 0.1471, 0.25], ["Nb", "4c", 0, 0.7577, 0.25], ["Nb", "4c", 0, 0.9509, 0.25], ["Mo", "4c", 0, 0.3513, 0.25], ["Mo", "4c", 0, 0.5459, 0.25]], "relaxed_in": "r²SCAN", "starting_structure": "a calculated one from the Alexandria database"}, "ground_state": {"method": "r²SCAN", "program": "dft", "energy_above_hull_meV_per_atom": 65, "magnetic_order": "none"}, "notes_on_the_results": {"notes": ["The plasma frequency is 6.79 eV along a, 5.98 along c and 4.83 along b, with a root mean square of 5.92. On their own k-mesh, these sums have 1.07 states per eV and atom at the Fermi level.", "The resistivity times λ is 5.54 × 10⁻¹⁶ Ω m² along a, 7.11 along c and 11.0 along b, with a harmonic mean of 7.28."]}, "run_times": {"this_property": ["r²SCAN single point with band energies, 13 runs (10 atoms, 336 k-points): from 12 s (bands at 96 k-points) to 35 s (bands at 1,042 k-points) on 16 vCPUs (AMD EPYC), summing to 5.0 min.", "BoltzTraP2, band interpolation and Boltzmann transport, 4 runs (10 atoms, 12 bands): from 8 s (96 irreducible k-points) to 22 s (1,388 irreducible k-points) on 4 vCPUs (AMD EPYC), summing to 50 s.", "BoltzTraP2, band interpolation and Boltzmann transport (10 atoms, 12 bands, 4,169 irreducible k-points): 92 s on 32 vCPUs (AMD EPYC).", "Together these used 2.2 vCPU-hours."]}}